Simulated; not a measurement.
{"formula": "Mg2FeRuGe2", "space_group": "Ibam", "property": "relaxed structure and formation energy", "method": {"name": "r²SCAN", "program": "dft", "known_error": "On magnetic metals in our tests, it missed measured formation enthalpies by 0.08 eV per atom and volumes by 2% on average. Its competing phases and elements may have used any of our builds. Put on one zero, their energies agreed within 0.13 meV per atom in nine of ten, but about one magnetic run in fifty ended in another state."}, "notes": ["A learned potential took the relaxation's first steps, and DFT finished it. No distortion of lower symmetry was looked for, except any that an order of spins or orbitals brings, so the crystal may be unstable against one.", "The hull is built from a list of measured and predicted phases of these elements, in the same method. Most of those were relaxed by a learned potential and then loosely by DFT, which in a few left the potential's cell as it was.", "In our tests the cohesive energies of 22 transition metals missed by 0.4 eV per atom on average, and a compound carries its elements' errors in proportion.", "The states at the Fermi level are averaged over about 0.1 eV.", "Our list of phases has no other structure of this formula, so none was compared.", "r²SCAN puts the magnetic metals Cr, Fe and Co too low in energy beside many of their compounds, so one that has been made can seem unstable, most of all where that element is among its competing phases. In our tests, the formation energies of CoSb, Co₂P, Zr₂Co, HfCo₂, FeGe, FeSi and Cr₃Si lay about 0.1 to 0.2 eV per atom above measured ones, but those of Pt's alloys with Cr or Fe (CrPt₃, FePt, FePt₃ and Fe₃Pt) lay about as far below.", "r²SCAN can give a metal moments that are too large, or that the real one lacks, and can choose the wrong order."], "caution": "Some of these results are doubtful; see the notes after them.", "structure": {"cell": {"a": 5.492, "b": 12.565, "c": 5.798}, "sites": [["Mg", "8j", 0.2476, 0.3381, 0], ["Fe", "4a", 0, 0, 0.25], ["Ru", "4b", 0.5, 0, 0.25], ["Ge", "8j", 0.2495, 0.1184, 0]], "relaxed_in": "r²SCAN", "before_relaxation": {"source": "a calculated one from the Alexandria database", "space_group": "Ibam", "cell": {"a": 5.705, "b": 12.198, "c": 5.765}, "sites": [["Mg", "8j", 0.2482, 0.3409, 0], ["Fe", "4a", 0, 0, 0.25], ["Ru", "4b", 0.5, 0, 0.25], ["Ge", "8j", 0.2395, 0.1136, 0]]}}, "values": {"formation_energy_eV_per_atom": -0.253, "energy_above_hull_meV_per_atom": 45, "cohesive_energy_eV_per_atom": 3.94, "band_gap_eV": 0.0, "states_at_fermi_level_per_eV_per_atom": 0.23, "unenhanced_sommerfeld_coefficient_mJ_per_K2_per_mol_of_atoms": 0.53, "density_g_per_cm3": 5.82, "volume_Å3_per_atom": 16.67, "magnetic_order": "antiferromagnetic", "kind_of_order_is_decided_in_this_method": true, "net_moment_μB_per_formula_unit": 0.0, "dimensions_of_bonding": 3, "is_polar": false, "nearest_neighbours_Å": {"Fe–Ge": 2.49, "Ru–Ge": 2.49, "Mg–Ge": 2.76}, "neighbours": {"Mg": "5 Ge at 2.76 to 2.95 Å, 2 Ru at 2.84 Å and 2 Fe at 2.86 Å [1 more Ge at 3.52 Å]", "Fe": "4 Ge at 2.49 Å, 2 Ru at 2.75 Å, 4 Mg at 2.86 Å and 2 Fe at 2.90 Å", "Ru": "4 Ge at 2.49 Å, 2 Fe at 2.75 Å, 4 Mg at 2.84 Å and 2 Ru at 2.90 Å", "Ge": "2 Fe at 2.49 Å, 2 Ru at 2.49 Å and 5 Mg at 2.76 to 2.95 Å [1 more Mg at 3.52 Å]"}, "shortest_distances_of_other_pairs_Å": {"Mg–Mg": 3.53, "Ge–Ge": 3.99}, "lowest_mixture_of_other_formulas": [{"formula": "Mg2Ge", "space_group": "Fm-3m", "share_of_atoms": 0.347, "formation_energy_eV_per_atom": -0.351, "structure_is_from": "the Materials Project"}, {"formula": "MgRuGe", "space_group": "P4/nmm", "share_of_atoms": 0.306, "formation_energy_eV_per_atom": -0.371, "structure_is_from": "OQMD"}, {"formula": "Fe9Ge", "space_group": "C2/m", "share_of_atoms": 0.185, "formation_energy_eV_per_atom": -0.05, "structure_is_by_analogy": true}, {"formula": "Ru2Ge3", "space_group": "Pbcn", "share_of_atoms": 0.162, "formation_energy_eV_per_atom": -0.326, "structure_is_from": "the Materials Project"}], "energy_above_that_mixture_meV_per_atom": 45}, "notes_on_the_results": {"notes": ["The formation energy is relative to hcp Mg, ferromagnetic bcc Fe, hcp Ru and diamond Ge.", "Against the structure on which the magnetic orders were first compared, the lowest one's relaxation strains the crystal by up to 1.3% and shifts atoms by up to 0.04 Å.", "Its electrons could fill whole bands, but these overlap the next by at least 0.76 eV."]}, "run_times": {"relaxation_and_ground_state": ["The learned potential PET-OMat, first guess at the structure, which DFT may not use (12 atoms): 8 s on 4 vCPUs (AMD EPYC).", "r²SCAN single point, 2 runs (12 atoms): 14 s (240 k-points, light settings) and 17 s (48 k-points, spin-polarised) on 4 vCPUs (AMD EPYC).", "r²SCAN single point, 13 runs (spin-polarised): from 9 s (12 atoms, 240 k-points, light settings) to 37 s (48 atoms, 60 k-points, light settings) on 16 vCPUs (AMD EPYC), summing to 5.1 min.", "r²SCAN relaxation, 4 runs: from 14 s (12 atoms, 200 k-points, 6 steps) to 32 s (24 atoms, 100 k-points, spin-polarised, 6 steps) on 16 vCPUs (AMD EPYC), summing to 90 s.", "r²SCAN single point with band energies (12 atoms, 480 k-points, bands at 195 k-points, spin-polarised): 51 s on 16 vCPUs (AMD EPYC).", "Together these used 2.0 vCPU-hours."]}}